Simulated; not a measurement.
{"formula": "Li6Pd2O7", "space_group": "P-1", "property": "effective masses", "method": {"name": "r²SCAN without spin–orbit coupling or phonons, as the bare bands' conductivity masses, averaged over each edge's carriers at 300 K", "program": "The DFT code and BoltzTraP2 26.3.1"}, "notes": ["A carrier's mass is the harmonic mean over directions.", "The distance to the next band is the least at one k-point, among the states within 0.1 eV of the edge.", "Coordinates of k are in the reciprocal axes of the conventional cell.", "The remaining notes are on the crystal's structure and ground state.", "In our tests on compounds of Rh, Ir, Pd, Pt or Au with oxygen or a halogen, the gap in r²SCAN was typically 30 to 50% narrower than HSE06's, which may itself be too wide."], "caution": "Some of these results are doubtful; see the notes after them.", "structure": {"cell": {"a": 5.081, "b": 5.097, "c": 5.812, "alpha": 72.8, "beta": 88.84, "gamma": 79.54}, "sites": [["Li", "2i", 0.1287, 0.2942, 0.6928], ["Li", "2i", 0.137, 0.2702, 0.169], ["Li", "2i", 0.4227, 0.7234, 0.5564], ["Pd", "2i", 0.3694, 0.7526, 0.0649], ["O", "1a", 0, 0, 0], ["O", "2i", 0.237, 0.5199, 0.3639], ["O", "2i", 0.2745, 0.5096, 0.8759], ["O", "2i", 0.4912, 0.9948, 0.2405]], "relaxed_in": "r²SCAN", "starting_structure": "a calculated one from the Open Quantum Materials Database"}, "values": {"electron_mass_mₑ": 3.7, "electron_masses_by_direction_mₑ": {"at 18° from [1−10]": 1.9, "at 7° from the normal to the ab plane": 4.1, "at 17° from [110]": 24}, "electron_density_of_states_mass_mₑ": 7.1, "effective_density_of_conduction_states_at_300_K_per_cm3": 4.8e+20, "conduction_bottom_at": "Γ", "distance_to_the_next_conduction_band_eV": 0.64, "hole_mass_mₑ": 2.8, "hole_masses_by_direction_mₑ": {"at 6° from a": 1.7, "at 21° from [011]": 2.8, "at 10° from [01−1]": 7.8}, "hole_density_of_states_mass_mₑ": 3.0, "effective_density_of_valence_states_at_300_K_per_cm3": 1.3e+20, "valence_top_at": "zone-boundary point k = (0.5, 0, −0.5)", "distance_to_the_next_valence_band_eV": 0.11}, "ground_state": {"method": "r²SCAN", "program": "dft", "energy_above_hull_meV_per_atom": 46, "magnetic_order": "none"}, "notes_on_the_results": {"notes": ["The gap of these bands, 1.21 eV, is well under HSE06's with spin–orbit coupling, 2.44, so their edges may be other states than the real ones, or have other shapes."], "on_the_method": {"known_error": "We have no test on bands as narrow as its electrons', whose masses depend strongly on the functional, and whose real carriers often hop as small polarons."}}, "run_times": {"this_property": ["r²SCAN single point with band energies, 5 runs (15 atoms, 72 k-points): from 11 s (bands at 147 k-points) to 21 s (bands at 320 k-points) on 16 vCPUs (Intel Xeon), summing to 73 s.", "BoltzTraP2, band interpolation and Boltzmann transport (15 atoms, 5 bands, 614 irreducible k-points): 13 s on 4 vCPUs (Intel Xeon).", "Together these used 20 vCPU-minutes."]}}